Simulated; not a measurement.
{"formula": "C24H34N4O6", "space_group": "P-1", "property": "spin–orbit splittings at the band edges", "method": {"name": "r²SCAN with spin–orbit coupling", "program": "dft", "known_error": "In our tests on 11 semiconductors with no atom heavier than tellurium, r²SCAN's split-off energies were typically 5% under the measured ones (in Carrier and Wei, arXiv:cond-mat/0403409), while its gaps are usually too narrow, and its spin splittings have had only one test against measurement (Sakano et al., arXiv:1205.3005)."}, "notes": ["The bands, and so the gap, were made self-consistent with spin–orbit coupling, with no atom moved.", "The crystal has an inversion, which with time reversal keeps every level twofold, so no band's spins are split.", "Coordinates of k are in the reciprocal axes of the conventional cell.", "The remaining notes are on the crystal's structure and ground state.", "In a crystal of molecules, the gap in r²SCAN+rVV10 was typically 35 to 45% narrower than by G₀W₀ in our tests."], "structure": {"cell": {"a": 5.282, "b": 6.437, "c": 16.722, "alpha": 93.11, "beta": 91.68, "gamma": 102.15}, "sites": [["C", "2i", 0.0033, 0.4105, 0.1059], ["C", "2i", 0.0151, 0.7872, 0.3651], ["C", "2i", 0.0937, 0.8972, 0.2976], ["C", "2i", 0.1286, 0.622, 0.3865], ["C", "2i", 0.1409, 0.2271, 0.1126], ["C", "2i", 0.1754, 0.5607, 0.828], ["C", "2i", 0.2852, 0.8338, 0.2538], ["C", "2i", 0.2922, 0.2001, 0.0378], ["C", "2i", 0.3219, 0.5696, 0.3389], ["C", "2i", 0.3733, 0.8607, 0.5849], ["C", "2i", 0.4306, 0.0152, 0.0385], ["C", "2i", 0.4397, 0.2857, 0.4179], ["H", "2i", -0.0006, 0.0798, 0.1212], ["H", "2i", 0.0092, 0.027, 0.2787], ["H", "2i", 0.1124, 0.6067, 0.9505], ["H", "2i", 0.0712, 0.5335, 0.4382], ["H", "2i", 0.1333, 0.1719, 0.5976], ["H", "2i", 0.1444, 0.5613, 0.1035], ["H", "2i", 0.1605, 0.1785, 0.9847], ["H", "2i", 0.2197, 0.8068, 0.5386], ["H", "2i", 0.271, 0.2562, 0.1662], ["H", "2i", 0.2845, 0.8663, 0.6426], ["H", "2i", 0.2893, 0.8681, 0.0481], ["H", "2i", 0.3559, 0.9128, 0.2006], ["H", "2i", 0.4095, 0.3823, 0.7907], ["H", "2i", 0.434, 0.3483, 0.0305], ["H", "2i", 0.4174, 0.6122, 0.689], ["H", "2i", 0.4296, 0.9617, 0.9103], ["H", "2i", 0.474, 1.0196, 0.5711], ["O", "2i", 0.2086, 0.6736, 0.7709], ["O", "2i", 0.2944, 0.4034, 0.8388], ["O", "2i", 0.2922, 0.2923, 0.4726], ["N", "2i", 0.3965, 0.6741, 0.2733], ["N", "2i", 0.4531, 0.4102, 0.3534]], "relaxed_in": "r²SCAN+rVV10", "starting_structure": "a measured one from the Crystallography Open Database"}, "values": {"r²SCAN_gap_without_the_coupling_eV": 3.58, "r²SCAN_gap_with_the_coupling_eV": 3.58, "valence_top_at": "zone-boundary point k = (0.5, 0, 0)", "conduction_bottom_at": "zone-boundary point k = (0.5, 0, 0)", "valence_spin_splitting_meV": 0, "valence_spin_splitting_coefficient_α_eV_Å": 0, "conduction_spin_splitting_meV": 0, "conduction_spin_splitting_coefficient_α_eV_Å": 0}, "ground_state": {"method": "r²SCAN+rVV10", "program": "dft", "energy_above_hull_meV_per_atom": 119, "magnetic_order": "none"}, "notes_on_the_results": {"notes": ["Without the coupling, neither edge is a threefold level that lies clear of the other bands, so no split-off energy is given.", "The remaining notes are on the crystal's structure and ground state.", "Its volume ends 6% smaller than in the measured structure from which it began. The calculation leaves out thermal and zero-point expansion."]}, "run_times": {"this_property": ["r²SCAN single point, 2 runs (68 atoms): 13 s (18 k-points) and 24 s (80 k-points) on 16 vCPUs (Intel Xeon).", "r²SCAN single point with band energies, 2 runs (68 atoms, 18 k-points): 12 s (bands at 7 k-points) and 26 s (bands at 78 k-points) on 16 vCPUs (Intel Xeon).", "r²SCAN+SOC single point with band energies (68 atoms, 18 k-points, with a search for the band edges over many further k-points): 72 s on 16 vCPUs (Intel Xeon).", "Together these used 39 vCPU-minutes."]}}